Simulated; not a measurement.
{"material": "amorphous SiO₂/largely crystalline HfO₂ with an oxide layer of 75% Zr and 25% Al", "family": "dipole layers between amorphous silica and largely crystalline hafnia", "design": {"dopant": "Zr", "codopant": "Al", "share": 25}, "added_cations_1e14_per_cm2": {"Al": 1.81, "Zr": 5.44}, "method": "Learned potentials made this structure. NEP89 quenched the two films, and PET-MAD relaxed them, and then, with every mass set to 25 u, melted the middle of the stack at 5000 K, held it at 3200 K for 4.5 ps, cooled it to 1400 K in 9 ps and then to 100 K, and relaxed it. r²SCAN at 500 eV (PAW, Γ point, dipole correction) then relaxed it for up to 12 steps, towards 0.12 eV/Å. Atoms tagged 0 stayed where the potentials put them, and those tagged 2 moved as one body. The undoped stacks' and crystalline oxides' values were calculated beforehand in the DFT code, with the same PAW files. A threshold shift is the vacuum step of a blank, which is the same stack with a layer of HfO₂, less this stack's.", "check_against_measurements": "This method missed its check: for six elements, differences between mean shifts were 0.32 V off, where 0.25 was allowed and predicting no change gives 0.44. That supports a large change's direction, and not its size. The other quantities are unchecked. Measured with Al alone, in other stacks: +40 mV for each 10¹⁴/cm² (Suarez-Segovia et al., IEEE Electron Device Letters), and +0.12 V for 0.56 nm of its oxide (Zheng et al., IEEE Transactions on Electron Devices, 2022). No measured shift was compared for Zr.", "limits": "There is no silicon channel, gate metal or fixed charge, and the layer was put at the interface by hand. The potentials have no explicit long-range electrostatics. PET-MAD's energies favour large dipoles more than r²SCAN's do, so it probably exaggerates differences between layers. The slab's free faces can set its gap. The melt's height is fixed by an assumed volume for each oxide, which the added thickness mostly repeats.", "note": "This is one small glass. Its step scatters from glass to glass by 0.6 to 1.2 V, depending on the layer, so only the mean of many is a prediction. A state's shares are as the DFT code divides it among the atoms, and another division would give other shares.", "zero_of_the_shifts": "The blank only adds HfO₂ to HfO₂, which should shift nothing, yet its vacuum step lies 0.26 ± 0.05 V from that of the stack with no layer, for an unknown cause. So the zero of these shifts is unsure by about that much, and those from the blank were mostly more negative than the measured ones. This layer's mean shift is negative from the blank and positive from the stack with no layer, so the calculation doesn't show which way it moves a threshold.", "threshold_shift_of_all_cells_V": {"mean": -0.049, "standard_error": 0.066, "cells": 128, "mean_from_the_stack_with_no_layer": 0.216}, "r2SCAN": {"vacuum_step_hafnia_less_silica_eV": -2.269, "slab_gap_eV": 3.692, "highest_filled_state_shares": {"Si": 0.03, "O": 0.95, "Hf": 0.0, "Zr": 0.01, "Al": 0.01}, "lowest_empty_state_shares": {"Si": 0.0, "O": 0.4, "Hf": 0.6, "Zr": 0.0, "Al": 0.0}, "threshold_shift_V": 0.864, "largest_force_left_eV_per_angstrom": 0.418, "dopants": {"Al": {"effective_coordination_number": 4.07, "oxygen_bond_angstrom": 1.798, "share_of_its_oxygens_on_Si": 0.12, "share_of_its_oxygens_on_Hf": 0.5}, "Zr": {"effective_coordination_number": 4.7, "oxygen_bond_angstrom": 2.038, "share_of_its_oxygens_on_Si": 0.33, "share_of_its_oxygens_on_Hf": 0.46}}, "Si_O_Si_bridges": 43, "oxygens_on_one_Si": 10, "O_O_bonds": 0}, "structure_from_the_learned_potentials": {"cell_angstrom": [10.5, 10.5, 29.0], "elements": "Si O Si O O Si Si O Si O O O O Si O Si O O O O Si O Si O O Si Si Si O O O O Si O O Si O O O Si O O O Si O Si O O O O O O O Si Si O O O O O O O Si Si Si O Si O O Si O O O Hf O O O Hf Hf O Hf O O O O O O O O O O Hf O O O Hf O O O Hf O O O O O Hf O O O Hf O Hf O Hf Hf O Hf O O O O O Hf Hf O Hf Hf O O O Hf O Hf Hf O O Hf O O O Hf O Hf Hf Zr O O Al Zr O O O O Zr Zr O Al O O O O Zr O O O O Zr", "tags": "00001100011011111111101000011110101011010100110101001100111000000000110012211121221212212221111111212211222122122122121112221111221221122122211111111111111111111111111", "positions_angstrom": [[4.75, 7.036, 8.65], [2.42, 5.132, 5.904], [0.911, 1.338, 6.168], [9.968, 1.146, 5.4], [6.395, 8.925, 13.726], [7.403, 5.736, 9.318], [4.015, 5.354, 6.281], [6.361, 6.863, 8.86], [9.177, 10.267, 5.832], [10.274, 8.248, 9.924], [6.139, 0.252, 11.847], [8.077, 5.046, 8.002], [9.906, 4.234, 13.196], [3.529, 0.714, 10.807], [8.618, 6.336, 10.134], [9.46, 7.343, 11.037], [4.404, 7.327, 10.162], [2.761, 7.134, 11.942], [4.585, 0.868, 9.563], [2.267, 8.478, 9.487], [1.532, 4.627, 9.424], [4.184, 5.686, 7.89], [3.196, 8.17, 10.779], [8.884, 2.545, 8.114], [4.571, 6.675, 5.493], [6.017, 2.934, 6.256], [1.333, 4.062, 6.497], [6.852, 1.57, 11.312], [0.056, 6.43, 11.808], [1.424, 2.435, 18.142], [3.616, 9.614, 11.311], [9.097, 10.41, 7.472], [0.77, 1.889, 10.613], [2.568, 8.235, 5.512], [2.825, 4.897, 10.373], [8.727, 3.839, 7.141], [9.053, 9.339, 14.268], [7.106, 1.318, 9.71], [7.56, 3.459, 6.052], [0.42, 5.486, 13.06], [10.188, 4.301, 6.504], [6.59, 4.831, 10.394], [1.618, 2.688, 5.662], [0.97, 7.788, 8.865], [1.006, 6.132, 9.013], [7.934, 8.381, 13.657], [4.386, 8.223, 7.589], [0.814, 1.665, 12.192], [6.209, 0.022, 7.508], [10.02, 1.049, 9.941], [0.701, 8.116, 7.33], [10.209, 9.089, 5.312], [0.642, 3.499, 10.226], [3.065, 5.504, 11.859], [6.171, 10.5, 5.878], [0.667, 1.459, 7.768], [6.962, 4.478, 13.115], [4.598, 5.112, 12.248], [3.566, 1.272, 12.352], [5.818, 1.536, 5.417], [7.659, 10.104, 5.302], [1.819, 3.884, 8.019], [4.148, 8.184, 5.966], [5.887, 1.155, 8.618], [1.2, 8.951, 6.026], [4.926, 4.071, 5.864], [9.696, 1.158, 8.358], [5.078, 9.391, 5.377], [8.119, 1.982, 12.239], [5.965, 4.331, 11.792], [1.77, 10.483, 6.038], [5.759, 2.565, 7.827], [1.722, 4.561, 16.422], [4.307, 2.505, 23.273], [0.307, 9.509, 21.685], [6.711, 4.22, 19.86], [6.581, 2.522, 17.852], [5.509, 9.569, 19.601], [6.973, 7.755, 22.17], [9.147, 2.534, 18.009], [4.31, 6.004, 23.272], [3.164, 0.756, 23.695], [1.441, 0.766, 20.076], [5.606, 7.753, 23.643], [1.404, 4.26, 19.993], [0.309, 6.007, 21.685], [5.558, 9.508, 21.687], [6.77, 6.012, 17.907], [0.354, 4.255, 23.64], [8.083, 2.505, 21.882], [8.086, 6.005, 21.88], [2.588, 4.289, 18.255], [9.348, 7.693, 19.849], [8.413, 0.727, 16.159], [4.268, 7.972, 19.534], [5.321, 5.959, 19.434], [9.419, 0.736, 19.683], [3.476, 9.793, 17.11], [8.414, 4.255, 23.693], [10.483, 6.02, 19.659], [5.555, 2.506, 21.686], [3.166, 7.756, 23.694], [4.19, 0.664, 19.544], [1.452, 7.806, 20.073], [0.304, 2.504, 21.682], [9.559, 2.504, 23.27], [3.163, 4.256, 23.698], [1.995, 7.682, 16.271], [5.605, 4.254, 23.642], [9.562, 9.504, 23.273], [6.707, 0.81, 19.983], [9.558, 6.004, 23.27], [0.357, 0.756, 23.642], [7.954, 4.148, 18.084], [1.722, 4.255, 22.169], [2.836, 9.506, 21.883], [2.581, 0.76, 18.338], [5.558, 6.005, 21.685], [1.404, 6.145, 18.288], [1.386, 9.56, 18.225], [4.197, 4.182, 19.684], [8.416, 0.757, 23.697], [4.309, 9.505, 23.272], [6.972, 0.755, 22.172], [3.176, 9.893, 14.228], [10.489, 9.502, 19.615], [7.991, 7.759, 18.334], [2.886, 2.314, 14.954], [2.833, 2.506, 21.884], [2.836, 6.004, 21.883], [5.35, 2.503, 19.479], [5.606, 0.757, 23.644], [1.722, 0.754, 22.168], [0.648, 6.14, 16.295], [6.734, 7.709, 19.995], [8.084, 9.506, 21.889], [1.724, 7.755, 22.169], [3.852, 6.009, 18.034], [8.415, 7.752, 23.696], [0.356, 7.756, 23.641], [6.971, 4.255, 22.169], [9.194, 9.365, 17.97], [8.059, 0.712, 18.044], [0.003, 2.507, 19.557], [8.789, 2.853, 13.884], [5.744, 2.768, 11.533], [8.093, 4.061, 15.75], [2.415, 9.321, 15.724], [4.623, 2.631, 15.788], [3.902, 2.501, 17.743], [8.463, 8.042, 12.113], [1.948, 4.916, 12.874], [9.4, 6.188, 17.605], [1.844, 1.124, 13.822], [2.668, 7.82, 18.328], [9.345, 4.364, 19.621], [9.729, 0.092, 15.223], [0.262, 6.336, 14.406], [2.17, 1.216, 10.094], [5.641, 1.316, 14.741], [10.212, 1.653, 14.45], [6.841, 5.327, 14.924], [7.788, 7.017, 14.581], [6.691, 9.429, 18.015], [5.143, 4.497, 15.534], [0.988, 10.303, 15.404], [5.083, 10.394, 13.467]]}, "structure_after_r2SCAN": {"cell_angstrom": [10.5, 10.5, 29.0], "elements": "Si O Si O O Si Si O Si O O O O Si O Si O O O O Si O Si O O Si Si Si O O O O Si O O Si O O O Si O O O Si O Si O O O O O O O Si Si O O O O O O O Si Si Si O Si O O Si O O O Hf O O O Hf Hf O Hf O O O O O O O O O O Hf O O O Hf O O O Hf O O O O O Hf O O O Hf O Hf O Hf Hf O Hf O O O O O Hf Hf O Hf Hf O O O Hf O Hf Hf O O Hf O O O Hf O Hf Hf Zr O O Al Zr O O O O Zr Zr O Al O O O O Zr O O O O Zr", "tags": "00001100011011111111101000011110101011010100110101001100111000000000110012211121221212212221111111212211222122122122121112221111221221122122211111111111111111111111111", "positions_angstrom": [[4.75, 7.036, 8.65], [2.42, 5.132, 5.904], [0.911, 1.338, 6.168], [9.968, 1.146, 5.4], [7.027, 9.333, 13.865], [7.377, 5.726, 9.291], [4.015, 5.354, 6.281], [6.361, 6.863, 8.86], [9.177, 10.267, 5.832], [10.304, 8.189, 9.988], [6.18, 0.208, 11.693], [8.077, 5.046, 8.002], [9.87, 3.938, 13.13], [3.54, 0.683, 10.751], [8.417, 6.438, 10.26], [9.514, 7.245, 11.078], [4.417, 7.349, 10.169], [2.741, 7.081, 11.936], [4.615, 0.802, 9.541], [2.285, 8.433, 9.462], [1.48, 4.637, 9.396], [4.184, 5.686, 7.89], [3.176, 8.144, 10.784], [8.884, 2.545, 8.114], [4.571, 6.675, 5.493], [6.017, 2.934, 6.256], [1.333, 4.062, 6.497], [7.009, 1.538, 11.285], [0.044, 6.097, 11.584], [1.568, 2.542, 17.627], [3.493, 9.613, 11.301], [9.097, 10.41, 7.472], [0.816, 1.884, 10.579], [2.568, 8.235, 5.512], [2.785, 4.923, 10.311], [8.727, 3.839, 7.141], [9.766, 9.292, 14.397], [7.142, 1.356, 9.674], [7.56, 3.459, 6.052], [0.334, 5.189, 12.884], [10.188, 4.301, 6.504], [6.495, 4.717, 10.195], [1.618, 2.688, 5.662], [0.97, 7.788, 8.865], [0.955, 6.126, 8.95], [8.446, 8.546, 13.875], [4.386, 8.223, 7.589], [0.983, 1.661, 12.153], [6.209, 0.022, 7.508], [10.048, 1.033, 9.94], [0.701, 8.116, 7.33], [10.209, 9.089, 5.312], [0.622, 3.49, 10.208], [3.028, 5.443, 11.814], [6.171, 10.5, 5.878], [0.667, 1.459, 7.768], [7.03, 4.992, 12.816], [4.553, 5.003, 12.146], [3.736, 1.337, 12.232], [5.818, 1.536, 5.417], [7.659, 10.104, 5.302], [1.819, 3.884, 8.019], [4.148, 8.184, 5.966], [5.887, 1.155, 8.618], [1.2, 8.951, 6.026], [4.926, 4.071, 5.864], [9.696, 1.158, 8.358], [5.078, 9.391, 5.377], [8.29, 1.697, 12.271], [6.005, 4.402, 11.69], [1.77, 10.483, 6.038], [5.759, 2.565, 7.827], [2.022, 4.682, 15.944], [4.438, 2.603, 22.749], [0.438, 9.606, 21.161], [6.868, 4.318, 19.378], [6.687, 2.621, 17.347], [5.57, 9.639, 18.976], [7.104, 7.852, 21.646], [9.283, 2.624, 17.592], [4.441, 6.101, 22.748], [3.295, 0.853, 23.171], [1.571, 0.905, 19.539], [5.737, 7.851, 23.118], [1.55, 4.318, 19.502], [0.44, 6.105, 21.16], [5.688, 9.605, 21.162], [6.994, 6.102, 17.4], [0.485, 4.352, 23.115], [8.214, 2.602, 21.357], [8.216, 6.103, 21.355], [2.781, 4.358, 17.807], [9.473, 7.847, 19.126], [8.622, 0.987, 15.675], [4.422, 7.967, 19.283], [5.542, 6.074, 18.967], [9.543, 0.785, 19.194], [3.958, 9.603, 17.05], [8.544, 4.353, 23.168], [10.608, 6.128, 19.142], [5.686, 2.604, 21.162], [3.296, 7.854, 23.17], [4.303, 0.793, 19.087], [1.529, 7.848, 19.607], [0.435, 2.602, 21.158], [9.69, 2.602, 22.745], [3.294, 4.353, 23.173], [2.276, 7.766, 15.876], [5.736, 4.352, 23.118], [9.692, 9.602, 22.749], [6.831, 0.873, 19.428], [9.689, 6.102, 22.746], [0.488, 0.854, 23.118], [8.161, 4.29, 17.657], [1.853, 4.353, 21.645], [2.966, 9.604, 21.358], [2.707, 0.858, 17.821], [5.688, 6.102, 21.161], [1.615, 6.187, 17.867], [1.664, 9.575, 17.865], [4.356, 4.303, 19.254], [8.546, 0.855, 23.173], [4.44, 9.603, 22.747], [7.103, 0.853, 21.647], [3.64, 9.999, 14.149], [10.636, 9.579, 19.085], [8.144, 7.876, 17.566], [3.414, 2.456, 14.714], [2.963, 2.604, 21.36], [2.967, 6.102, 21.358], [5.456, 2.598, 19.011], [5.736, 0.854, 23.12], [1.853, 0.852, 21.643], [0.93, 6.234, 15.866], [6.907, 7.833, 19.36], [8.215, 9.603, 21.365], [1.855, 7.853, 21.644], [4.08, 6.107, 17.582], [8.546, 7.85, 23.172], [0.487, 7.854, 23.117], [7.102, 4.353, 21.644], [9.522, 9.599, 17.216], [8.175, 0.845, 17.616], [0.172, 2.605, 19.071], [8.916, 2.434, 14.02], [6.023, 2.793, 11.694], [8.231, 4.077, 15.481], [2.897, 9.373, 15.568], [5.127, 2.939, 15.542], [4.075, 2.636, 17.344], [8.796, 7.95, 12.377], [1.93, 4.781, 12.814], [9.639, 6.14, 17.148], [2.182, 1.306, 13.735], [2.896, 7.832, 18.001], [9.513, 4.448, 19.214], [10.226, 0.104, 15.434], [0.064, 6.176, 14.132], [2.213, 1.241, 10.016], [6.19, 1.676, 14.458], [10.656, 1.607, 14.491], [7.209, 5.559, 14.673], [8.045, 7.397, 15.051], [6.918, 9.575, 17.461], [5.481, 4.837, 15.266], [1.62, 10.612, 15.637], [5.514, 10.564, 13.48]]}, "run_times": ["melt and quench of 2 cells with the learned potential PET-MAD, 64 runs (167 atoms): 2,811 to 7,148 s each on 4 vCPUs (AMD EPYC, Intel Xeon).", "r²SCAN relaxation, 128 runs (167 atoms): 130 to 963 s each on 16 vCPUs (AMD EPYC, Intel Xeon).", "HSE06 single point, 4 runs (167 atoms): 444 to 1,041 s each on 16 vCPUs (AMD EPYC, Intel Xeon)."]}